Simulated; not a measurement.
{"formula": "Ba3ZnU2O9", "space_group": "P-3m1", "property": "magnetic ground state among collinear orders", "method": {"name": "r²SCAN+U (U = 1 eV on uranium)", "program": "dft", "known_error": "On oxides and halides of Ce and uranium we have tested it on only two measured magnets, which are too few to give its error."}, "notes": ["The moments are spins alone, and a site's is that within a sphere whose radius is about 0.4 of its atom's shortest bond.", "The values with spin–orbit coupling rest on a further run, with no atom moved and the spins started along c. All the others leave it out. A small change in an actinide's spin doesn't show that the coupling matters little.", "The moments on uranium are the spins alone, without the orbital moment, which opposes the spin and is usually as large or larger. The real moments on uranium, and their order, may be quite different, or they may vanish.", "In our tests on UO₂, CeO₂ and CeF₃, the gap in r²SCAN+U was about 1 to 3 eV too narrow (against the measured gaps in Chen and Kaltsoyannis, J. Phys. Chem. C 126, 11426, 2022; Lukens et al., Chemical Science, 2023; and Itoh et al., Journal of Luminescence, 2009).", "With spin–orbit coupling a gap in r²SCAN+U is usually too narrow, so it needn't be nearer the real one than the gap without."], "caution": "Some of these results are doubtful; see the notes after them.", "structure": {"cell": {"a": 6.036, "c": 7.469}, "sites": [["Ba", "1a", 0, 0, 0], ["Ba", "2d", "1/3", "2/3", 0.3503], ["Zn", "1b", 0, 0, 0.5], ["U", "2d", "1/3", "2/3", 0.8223], ["O", "3e", 0.5, 0, 0], ["O", "6i", 0.1671, 0.8329, 0.6656]], "relaxed_in": "r²SCAN+U (U = 1 eV on uranium)", "starting_structure": "a calculated one from the Alexandria database"}, "values": {"magnetic_order": "antiferromagnetic", "kind_of_order_is_decided_in_this_method": true, "net_moment_μB_per_formula_unit": 0.0, "site_moments_μB": {"U": [0.88, -0.88]}, "with_spin_orbit": {"sizes_of_spin_moments_μB": {"U": 0.82}}, "without_it_on_the_same_k_points": {"sizes_of_spin_moments_μB": {"U": 0.88}}, "list_of_orders": [{"order": "the ground state's order (spins opposed in all of the U–U pairs at 4.38 Å and all at 5.94 Å)", "energy_meV_per_magnetic_atom": -7.4}, {"order": "spins opposed in all of the U–U pairs at 4.38 Å and none at 5.94 Å", "energy_meV_per_magnetic_atom": -7.0}, {"order": "spins opposed in 2/3 of the U–U pairs at 4.38 Å and 2/3 at 5.94 Å", "energy_meV_per_magnetic_atom": -5.3}, {"order": "spins opposed in 2/3 of the U–U pairs at 4.38 Å and 1/3 at 5.94 Å", "energy_meV_per_magnetic_atom": -5.2}, {"order": "parallel spins", "energy_meV_per_magnetic_atom": 0}]}, "ground_state": {"method": "r²SCAN+U", "program": "dft", "energy_above_hull_meV_per_atom": 0}, "notes_on_the_results": {"notes": ["By their coarse meshes of k-points, the list's energies can be several meV off.", "Spins are opposed in all of the U–U pairs at 4.38 Å and in all at 5.94 Å. The spins form alternating (001) layers, 2.6 to 4.8 Å apart. The pairs that O bridges at over 140° are U–O–U at 4.38 Å (180°), all opposed.", "This is the lowest state found from nine collinear starts. The list's distances and energies, per U, are from rougher runs with fewer k-points, on the structure relaxed from parallel spins. With the full k-points, and relaxed only where that promised a gain, this state lies 7.5 meV per U below parallel spins. Relaxing this order promised next to no gain, so its structure is the one to which the parallel start relaxed. The list leaves out further states, from −3.1 up.", "The electrons with a U may settle in several states, and this is the lowest that a search found in this cell."]}}